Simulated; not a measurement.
{"fragment": "AlH(CH3)", "formula": "AlCH4", "covered_by": "(Cp)*, 4 in the cell, or 2.4 a nm²", "abbreviations": {"Cp": "cyclopentadienyl, C5H5"}, "face": "NiAl(110)", "about": "Part of a network of reactions for the thermal atomic layer deposition of NiAl on itself. The slab was cut from the crystal at rev-vdW-DF2's lattice (a = 2.881 Å), and is 6.2 Å thick, with its lowest 50% of atoms held and Al and Ni outermost. In rev-vdW-DF2 it had the lowest surface energy of 8 endings of 5 low-index faces that aren't polar, each in its smallest cell, at chemical potentials midway between those of the film's equilibria with its two neighbouring solids. In rev-vdW-DF2's tests of this slab with Cl, CO and an adatom, a finer k-mesh than the energies' moved an energy of adsorption by up to 0.02 eV (1.2%), a wider cell (where the site was the same) by 0.01 eV (1.1%), and more held layers by 0.04 eV (2.9%), where the percentages are of those energies' mean size.", "method": "Plane-wave PAW DFT in our DFT code. rev-vdW-DF2 made the structures and vibrations, from starts that learned potentials proposed, and r²SCAN+rVV10, optB88-vdW and RPBE are single points on those structures. optB88-vdW is close kin to rev-vdW-DF2, so their agreement shows little. RPBE has no dispersion, so it binds large fragments too weakly, to the slab and to each other. A star marks what is adsorbed. Energies are electronic, with no zero-point energy unless they say so. PET-MAD ran with D3 dispersion. The slab is Al56Ni56, with its lowest 56 atoms held, in a cell of 1.64 nm² by 22.5 Å, with a dipole correction. Its k-mesh is 2×2 shifted for structures and 3×3 for energies, which are extrapolated from a Gaussian smearing of 0.2 eV. Each energy had a search for lower electronic states. rev-vdW-DF2's also tested for a magnet, and the other methods have spin only where it found one. In a bond or a structure the slab's atoms are marked (s) and the layer's (l), and z is from the slab's highest atom under the layer alone. Atoms count as bonded within 1.22 times the sum of their covalent radii plus 0.1 Å, and hollows of different stacking aren't told apart. Wavenumbers are with the slab held still, so by the reduced mass the stretch of a bond to one of its atoms is too low, by up to about half where that atom is much the lighter. The layer is held still too, so the stretch of a heavy atom's bond to one of its light atoms can be several times too low. The layer's copies are spectators, and whatever the equation names is added to them. Every structure has that same count, which stay whole on the slab but are arranged anew, and its energy is taken against the layer alone, as its own search arranged it, which needn't be the lowest way. What is added can squeeze the spectators into the rest of a small cell, which can cost more than on a wide face at this coverage. Only a metal atom that is added, bare or in a complex, may bond to spectators, and not if one of its ligands is their like. Any other bond to one counts as another species, and so as another step. Whether such a layer would form, or last at a process's temperature, isn't tested here.", "the_layer_alone_in_rev-vdW-DF2": {"copies_by_their_bonds": {"C to 1 Al; C to 1 Al and 1 Ni; C to 1 Ni (×3)": 2, "C to 1 Al; C to 1 Ni": 2}}, "known_errors": ["Against 9 binding energies of H, O and small molecules on Ru, Rh and Ir, derived from measurements, the mean absolute error was 0.33 eV (29% of the mean size) in rev-vdW-DF2, 0.49 (43%) in r²SCAN+rVV10, 0.33 (29%) in optB88-vdW and 0.29 (25%) in RPBE. In rev-vdW-DF2, all of them were too strong. RPBE's error is mostly that of NH₃ and two alkanes, which it binds too weakly or not at all. In rev-vdW-DF2, 7 differences between them of over 0.2 eV (0.61 on average) were 25% off, and 100% had the right sign. So rev-vdW-DF2 missed our pass mark (0.2 eV and 25%, with differences under 50% off and 85% right in sign). Trends between faces are barely tested. No measured case had a halogen, a precursor or a large ligand, or was on Mo or a compound.", "In all 26 whole reactions that were checked against tabulated enthalpies (of metal halides, carbonyls and RuO₄), all four methods put the way from the gaseous precursor to the film too far uphill, by a mean 1.6 to 1.9 eV a molecule (47% to 57% of the mean size). Their spread doesn't show this error, and how it's shared among the steps is unknown.", "That check is of clean faces. Among spectators only two values were checked, water's binding among O on Ru and CO's barrier to burning among O on Rh (with 0.44 of a layer, against the measured 0.5), and the mean absolute error was 0.18 eV (20% of the mean size) in rev-vdW-DF2, 0.33 (37%) in r²SCAN+rVV10, 0.18 (21%) in optB88-vdW and 0.27 (30%) in RPBE. These are too few for a pass.", "A lower arrangement may exist. A fragment that is no step's reactant has seldom had such a start.", "Of 161 random states and tops on covered faces, a search twice as long from another seed found one lower by over 0.1 eV for 29 (18%), by 1.12 eV at most, and only a higher one for 25. It found one for 1 of the 2 that had none.", "In 14 random cases with no spin in the narrower cells, VASP's r²SCAN+rVV10 gave the saddles' heights over their two ends within 0.008 eV of this program's on average (1.0% of their mean size), and 0.04 eV at worst."], "search": "The learned potential PET-MAD relaxed 70 starts, and then 32 changes to the lowest. Some were set aside, as a spectator rose out of contact with the slab (16 starts); it broke up (2 starts). Another learned potential relaxed the lowest again. DFT relaxed 4 of the proposed structures.", "reaction": "Al(solid) + CH4(g) → AlH(CH3)*", "its_energy_eV": {"covered": {"rev-vdW-DF2": -0.49, "r²SCAN+rVV10": -0.67, "optB88-vdW": -0.57, "RPBE": 0.14, "range": "0.81 eV, 173% of their mean size (0.18 eV without RPBE)", "signs": "differ, but only by RPBE's"}, "clean": {"rev-vdW-DF2": -0.49, "r²SCAN+rVV10": -0.67, "optB88-vdW": -0.54, "RPBE": -0.11}}, "rise_from_the_clean_face_eV": {"rev-vdW-DF2": 0.0, "r²SCAN+rVV10": 0.01, "optB88-vdW": -0.02, "RPBE": 0.25, "range": "0.27 eV, of values near zero (0.03 eV without RPBE)", "signs": "too near zero to tell"}, "in_rev-vdW-DF2": {"bonded": "Al to 2 Al and 2 Ni; H to 1 Ni", "bonded_on_the_clean_face": "Al to 2 Al and 2 Ni; H to 1 Ni", "bonds_to_the_slab_Å": {"Al1–Ni(s)": [2.33, 2.4], "Al1–Al(s)": [2.75, 2.81], "H6–Ni(s)": [1.55]}, "own_bonds_Å": {"Al1–C2": 1.97, "C2–H3": 1.1, "C2–H4": 1.1, "C2–H5": 1.1, "Al1–H6": 1.87}, "bader_charge_e": 0.49, "bader_charges_e": {"Al1": 1.68, "C2": -0.72, "H3": -0.0, "H4": 0.0, "H5": -0.01, "H6": -0.47}, "work_function_eV": {"the_layer_alone": 3.81, "with_it": 3.83}, "wavenumbers_cm-1": "50 76 114 162 200 244 391 609 626 639 851 1173 1395 1400 1632 2924 2994 3004", "to_the_nearest_spectators_Å": ["H6–H(l) 2.32", "Al1–H(l) 3.00", "Al1–H(l) 3.14"], "structure_Å": "Al1 0.00 0.00 1.66; C2 0.13 0.02 3.63; H3 -0.48 0.84 4.06; H4 -0.23 -0.92 4.06; H5 1.16 0.18 3.98; H6 -1.71 -0.73 1.41; Al(s) -1.26 1.68 -0.20; Al(s) 1.04 -1.75 -0.19; Ni(s) 1.07 0.76 -0.26; Ni(s) -1.39 -0.85 -0.10; H(l) -2.54 -2.35 2.85; H(l) 2.62 -1.33 2.25; H(l) -2.85 1.19 2.22"}, "notes": ["Some of the clean face's values are from a cell of another width."], "run_times": ["a search for a fragment's layers with the learned potential PET-MAD (212 atoms): 7,617 s on 16 vCPUs (AMD EPYC).", "anneals by molecular dynamics, and relaxations with a learned potential, and not DFT (152 atoms): 133 s on one shared H100.", "relaxations with a learned potential, and not DFT, 2 runs (152 to 158 atoms): 2 s each on one shared H100.", "rev-vdW-DF2 relaxation of a slab in our DFT code, 9 runs (152 to 158 atoms): 205 to 578 s each on 16 vCPUs (AMD EPYC).", "rev-vdW-DF2 single point on a slab in our DFT code, with a search for lower electronic states, 4 runs (152 to 158 atoms): 60 to 1,319 s each on 16 vCPUs (AMD EPYC, Intel Xeon).", "a search for a fragment's poses with the learned potential PET-MAD (118 atoms): 450 s on 16 vCPUs (Intel Xeon).", "a search for a fragment's poses among spectators with the learned potential PET-MAD (158 atoms): 1,184 s on 16 vCPUs (AMD EPYC).", "r²SCAN+rVV10 single point on a slab in our DFT code, with a search for lower electronic states, 2 runs (152 to 158 atoms): 689 to 768 s each on 16 vCPUs (Intel Xeon).", "optB88-vdW single point on a slab in our DFT code, with a search for lower electronic states, 2 runs (152 to 158 atoms): 93 to 279 s each on 16 vCPUs (AMD EPYC, Intel Xeon).", "RPBE single point on a slab in our DFT code, with a search for lower electronic states, 2 runs (152 to 158 atoms): 105 to 129 s each on 16 vCPUs (Intel Xeon).", "rev-vdW-DF2 force constants of an adsorbate by finite differences in our DFT code (158 atoms): 3,944 s on 16 vCPUs (Intel Xeon)."]}